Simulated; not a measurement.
{"material": "amorphous SiO₂/largely crystalline HfO₂ with an oxide layer of 75% Ta and 25% Y", "family": "dipole layers between amorphous silica and largely crystalline hafnia", "design": {"dopant": "Ta", "codopant": "Y", "share": 25}, "added_cations_1e14_per_cm2": {"Ta": 5.44, "Y": 1.81}, "method": "Learned potentials made this structure. NEP89 quenched the two films, and PET-MAD relaxed them, and then, with every mass set to 25 u, melted the middle of the stack at 5000 K, held it at 3200 K for 4.5 ps, cooled it to 1400 K in 9 ps and then to 100 K, and relaxed it. r²SCAN at 500 eV (PAW, Γ point, dipole correction) then relaxed it for up to 12 steps, towards 0.12 eV/Å. Atoms tagged 0 stayed where the potentials put them, and those tagged 2 moved as one body. The undoped stacks' and crystalline oxides' values were calculated beforehand in the DFT code, with the same PAW files. A threshold shift is the vacuum step of a blank, which is the same stack with a layer of HfO₂, less this stack's.", "check_against_measurements": "This method missed its check: for six elements, differences between mean shifts were 0.32 V off, where 0.25 was allowed and predicting no change gives 0.44. That supports a large change's direction, and not its size. The other quantities are unchecked. Measured with Y alone, in other stacks: −0.14 V for 0.1 nm of its oxide, and −0.22 V for 0.7 nm (Zheng et al., IEEE Transactions on Electron Devices, 2022).", "limits": "There is no silicon channel, gate metal or fixed charge, and the layer was put at the interface by hand. The potentials have no explicit long-range electrostatics. PET-MAD's energies favour large dipoles more than r²SCAN's do, so it probably exaggerates differences between layers. The slab's free faces can set its gap. The melt's height is fixed by an assumed volume for each oxide, which the added thickness mostly repeats.", "note": "This is one small glass. Its step scatters from glass to glass by 0.6 to 1.2 V, depending on the layer, so only the mean of many is a prediction. A state's shares are as the DFT code divides it among the atoms, and another division would give other shares.", "zero_of_the_shifts": "The blank only adds HfO₂ to HfO₂, which should shift nothing, yet its vacuum step lies 0.26 ± 0.05 V from that of the stack with no layer, for an unknown cause. So the zero of these shifts is unsure by about that much, and those from the blank were mostly more negative than the measured ones. This layer's mean shift is negative from the blank and positive from the stack with no layer, so the calculation doesn't show which way it moves a threshold.", "threshold_shift_of_all_cells_V": {"mean": -0.207, "standard_error": 0.069, "cells": 126, "mean_from_the_stack_with_no_layer": 0.056}, "r2SCAN": {"vacuum_step_hafnia_less_silica_eV": -0.701, "slab_gap_eV": 3.903, "highest_filled_state_shares": {"Si": 0.0, "O": 0.95, "Hf": 0.05, "Ta": 0.0, "Y": 0.0}, "lowest_empty_state_shares": {"Si": 0.0, "O": 0.36, "Hf": 0.13, "Ta": 0.5, "Y": 0.0}, "threshold_shift_V": -0.827, "largest_force_left_eV_per_angstrom": 0.086, "dopants": {"Ta": {"effective_coordination_number": 4.6, "oxygen_bond_angstrom": 1.916, "share_of_its_oxygens_on_Si": 0.12, "share_of_its_oxygens_on_Hf": 0.68}, "Y": {"effective_coordination_number": 4.85, "oxygen_bond_angstrom": 2.203, "share_of_its_oxygens_on_Si": 0.2, "share_of_its_oxygens_on_Hf": 0.5}}, "Si_O_Si_bridges": 45, "oxygens_on_one_Si": 6, "O_O_bonds": 0}, "structure_from_the_learned_potentials": {"cell_angstrom": [10.5, 10.5, 30.0], "elements": "Si O O O O O O O O O Si O Si O O Si Si Si O O O O Si O O O O O Si O O Si O O O Si Si O O O O O O O O Si O Si O O Si Si Si O Si Si Si Si O O Si O O Si O O O Si O O Si O O O Hf Hf Hf O O Hf Hf O O O O Hf O O O Hf O O Hf O O O Hf O O Hf Hf Hf O Hf O O O O Hf O Hf O O O Hf Hf O O O O Hf O Hf O Hf O O O O Hf O O O O O O O Hf O O O O Hf Hf O O O Ta O Ta O Ta Y O O O O O O O O Y O Ta O O Ta Ta O O", "tags": "10111111100010110000100100100100111111000100100010111111100011001100011121121111111122221112121212122121122122222111212221212212122211211121122211111111111111111111111111", "positions_angstrom": [[6.266, 4.373, 12.028], [1.604, 3.578, 8.799], [8.948, 1.574, 10.037], [3.322, 3.118, 10.648], [6.002, 4.97, 13.489], [8.119, 9.673, 10.061], [7.219, 9.886, 12.71], [5.516, 4.911, 10.699], [5.651, 9.171, 10.688], [5.848, 6.997, 9.162], [1.526, 3.075, 7.266], [8.261, 9.441, 5.535], [9.737, 2.029, 11.386], [1.726, 1.472, 7.201], [9.848, 6.347, 11.94], [0.442, 7.49, 11.695], [8.939, 3.014, 6.181], [4.393, 4.19, 7.208], [9.164, 0.213, 7.658], [5.529, 4.785, 6.15], [4.365, 0.822, 10.853], [5.599, 0.946, 6.364], [9.341, 0.075, 6.04], [10.374, 8.83, 12.385], [7.541, 5.536, 7.719], [2.897, 3.779, 6.603], [3.547, 2.264, 13.065], [0.413, 10.182, 5.779], [8.28, 0.438, 8.979], [1.826, 7.107, 12.483], [4.138, 5.215, 8.441], [7.196, 8.347, 6.167], [0.665, 2.656, 10.998], [7.454, 7.581, 11.769], [0.852, 10.363, 10.472], [0.706, 10.206, 12.109], [1.554, 9.168, 9.618], [5.809, 2.798, 11.897], [1.435, 9.415, 8.019], [3.192, 10.084, 6.13], [8.231, 4.339, 5.478], [10.16, 0.876, 12.508], [5.116, 2.912, 7.904], [6.744, 0.899, 8.693], [8.528, 6.603, 9.74], [7.1, 5.345, 6.16], [7.702, 2.66, 7.205], [7.386, 6.855, 8.663], [3.077, 9.121, 10.147], [7.171, 6.848, 5.48], [1.802, 3.576, 10.359], [4.782, 5.926, 9.738], [4.296, 2.236, 11.613], [7.776, 4.865, 11.652], [4.441, 9.963, 9.983], [8.366, 6.312, 11.32], [7.155, 9.111, 11.28], [1.708, 10.411, 6.762], [7.702, 8.119, 7.697], [9.097, 1.572, 5.389], [3.014, 3.621, 13.806], [3.263, 4.878, 12.801], [4.488, 10.1, 8.359], [6.295, 1.896, 7.502], [0.818, 7.802, 10.126], [2.066, 10.215, 12.892], [5.653, 8.899, 6.185], [4.717, 10.113, 6.75], [10.487, 3.394, 6.692], [1.587, 5.084, 10.879], [2.666, 5.916, 11.752], [3.692, 6.602, 10.714], [4.706, 5.955, 24.61], [1.097, 6.0, 20.957], [5.134, 5.982, 18.977], [6.144, 9.458, 23.084], [2.98, 3.973, 20.51], [6.343, 9.353, 20.91], [7.013, 4.72, 18.574], [10.477, 4.531, 19.976], [2.512, 7.583, 20.446], [8.884, 9.421, 20.796], [3.809, 2.156, 20.534], [6.346, 6.029, 20.854], [2.264, 5.957, 24.559], [0.894, 2.458, 23.078], [9.956, 9.457, 24.61], [5.03, 0.708, 22.792], [1.217, 8.071, 18.77], [7.5, 0.631, 20.367], [6.296, 0.374, 18.87], [10.278, 7.708, 22.796], [7.938, 7.667, 16.945], [5.031, 7.706, 22.797], [5.14, 10.295, 14.697], [10.28, 4.208, 22.794], [2.495, 0.785, 20.588], [2.264, 2.458, 24.552], [2.121, 9.181, 16.017], [8.81, 4.206, 24.187], [6.147, 2.457, 23.089], [7.447, 4.171, 20.501], [9.956, 5.957, 24.61], [7.843, 7.584, 20.442], [3.576, 9.5, 20.635], [5.03, 4.206, 22.796], [2.305, 0.705, 22.597], [3.694, 5.94, 20.644], [0.895, 5.958, 23.084], [2.264, 9.461, 24.557], [3.558, 4.205, 24.185], [7.515, 2.46, 24.566], [7.558, 4.203, 22.603], [1.701, 4.211, 18.974], [8.905, 0.733, 16.766], [5.487, 6.112, 15.054], [7.557, 0.712, 22.603], [3.938, 7.656, 18.897], [7.557, 7.707, 22.602], [4.705, 9.456, 24.608], [3.558, 0.705, 24.182], [6.569, 2.4, 20.954], [6.144, 5.956, 23.086], [9.069, 3.146, 20.182], [3.559, 7.706, 24.186], [7.514, 9.46, 24.557], [9.808, 7.472, 16.191], [2.308, 4.209, 22.598], [0.999, 9.403, 20.924], [8.809, 7.706, 24.186], [9.958, 2.456, 24.607], [10.278, 0.706, 22.792], [1.2, 0.602, 19.025], [6.572, 7.701, 18.679], [4.705, 2.454, 24.611], [9.784, 4.946, 18.061], [1.363, 3.406, 14.007], [5.044, 9.382, 19.225], [7.515, 5.958, 24.559], [1.24, 2.623, 20.995], [8.885, 5.83, 20.523], [2.307, 7.707, 22.602], [0.895, 9.457, 23.082], [8.81, 0.707, 24.187], [3.596, 10.415, 18.086], [1.857, 6.229, 16.626], [6.76, 7.91, 15.13], [6.891, 9.863, 14.6], [4.798, 5.841, 16.942], [1.999, 0.352, 17.273], [9.03, 0.547, 18.941], [10.23, 9.56, 19.397], [3.362, 9.144, 14.158], [3.792, 4.046, 15.121], [7.707, 9.616, 16.573], [4.186, 7.255, 14.268], [4.289, 4.179, 18.913], [9.087, 8.068, 18.743], [8.126, 2.49, 17.272], [9.294, 3.951, 15.337], [0.058, 9.895, 17.296], [2.996, 4.29, 17.113], [9.133, 2.966, 12.591], [8.329, 4.331, 17.143], [7.877, 0.921, 14.946], [7.444, 5.776, 16.231], [1.011, 7.784, 16.872], [10.119, 2.748, 14.255], [10.394, 1.372, 15.498], [2.326, 2.036, 16.755]]}, "structure_after_r2SCAN": {"cell_angstrom": [10.5, 10.5, 30.0], "elements": "Si O O O O O O O O O Si O Si O O Si Si Si O O O O Si O O O O O Si O O Si O O O Si Si O O O O O O O O Si O Si O O Si Si Si O Si Si Si Si O O Si O O Si O O O Si O O Si O O O Hf Hf Hf O O Hf Hf O O O O Hf O O O Hf O O Hf O O O Hf O O Hf Hf Hf O Hf O O O O Hf O Hf O O O Hf Hf O O O O Hf O Hf O Hf O O O O Hf O O O O O O O Hf O O O O Hf Hf O O O Ta O Ta O Ta Y O O O O O O O O Y O Ta O O Ta Ta O O", "tags": "10111111100010110000100100100100111111000100100010111111100011001100011121121111111122221112121212122121122122222111212221212212122211211121122211111111111111111111111111", "positions_angstrom": [[6.329, 4.325, 11.924], [1.604, 3.578, 8.799], [8.944, 1.589, 10.014], [3.322, 3.093, 10.629], [6.094, 4.873, 13.394], [8.111, 9.668, 10.046], [7.179, 9.867, 12.654], [5.486, 4.911, 10.681], [5.624, 9.133, 10.655], [5.848, 6.997, 9.162], [1.526, 3.075, 7.266], [8.261, 9.441, 5.535], [9.732, 2.055, 11.356], [1.726, 1.472, 7.201], [9.833, 6.377, 11.949], [0.427, 7.516, 11.696], [8.939, 3.014, 6.181], [4.393, 4.19, 7.208], [9.164, 0.213, 7.658], [5.529, 4.785, 6.15], [4.367, 0.802, 10.836], [5.599, 0.946, 6.364], [9.341, 0.075, 6.04], [10.395, 8.862, 12.398], [7.541, 5.536, 7.719], [2.897, 3.779, 6.603], [3.676, 2.295, 13.048], [0.413, 10.182, 5.779], [8.28, 0.438, 8.979], [1.823, 7.121, 12.462], [4.138, 5.215, 8.441], [7.196, 8.347, 6.167], [0.68, 2.645, 10.982], [7.428, 7.554, 11.712], [0.815, 10.378, 10.445], [0.699, 10.248, 12.085], [1.53, 9.179, 9.614], [5.881, 2.754, 11.735], [1.435, 9.415, 8.019], [3.192, 10.084, 6.13], [8.231, 4.339, 5.478], [10.14, 0.907, 12.486], [5.116, 2.912, 7.904], [6.744, 0.899, 8.693], [8.573, 6.647, 9.701], [7.1, 5.345, 6.16], [7.702, 2.66, 7.205], [7.386, 6.855, 8.663], [3.048, 9.134, 10.151], [7.171, 6.848, 5.48], [1.811, 3.576, 10.356], [4.773, 5.937, 9.727], [4.342, 2.23, 11.56], [7.809, 4.842, 11.478], [4.424, 9.948, 9.973], [8.379, 6.316, 11.27], [7.129, 9.09, 11.24], [1.708, 10.411, 6.762], [7.702, 8.119, 7.697], [9.097, 1.572, 5.389], [3.104, 3.65, 13.741], [3.303, 4.881, 12.709], [4.488, 10.1, 8.359], [6.295, 1.896, 7.502], [0.791, 7.817, 10.127], [2.071, 10.302, 12.84], [5.653, 8.899, 6.185], [4.717, 10.113, 6.75], [10.487, 3.394, 6.692], [1.581, 5.089, 10.861], [2.667, 5.939, 11.714], [3.667, 6.636, 10.663], [4.612, 5.993, 24.399], [1.006, 6.024, 20.748], [5.046, 6.035, 18.818], [6.05, 9.496, 22.873], [2.887, 4.017, 20.323], [6.246, 9.399, 20.705], [6.92, 4.753, 18.378], [10.39, 4.516, 19.81], [2.422, 7.623, 20.251], [8.789, 9.44, 20.597], [3.689, 2.19, 20.348], [6.259, 6.06, 20.659], [2.17, 5.995, 24.348], [0.8, 2.495, 22.868], [9.862, 9.494, 24.399], [4.936, 0.746, 22.582], [1.132, 8.091, 18.581], [7.405, 0.676, 20.153], [6.205, 0.414, 18.658], [10.184, 7.745, 22.585], [7.849, 7.635, 16.761], [4.937, 7.744, 22.586], [5.023, 10.233, 14.621], [10.186, 4.246, 22.583], [2.386, 0.814, 20.366], [2.17, 2.495, 24.341], [2.039, 9.2, 15.844], [8.716, 4.243, 23.976], [6.053, 2.494, 22.878], [7.348, 4.188, 20.3], [9.862, 5.994, 24.399], [7.773, 7.596, 20.248], [3.485, 9.553, 20.445], [4.936, 4.243, 22.585], [2.211, 0.742, 22.386], [3.603, 5.987, 20.458], [0.801, 5.996, 22.873], [2.17, 9.498, 24.346], [3.464, 4.242, 23.974], [7.421, 2.497, 24.355], [7.464, 4.24, 22.392], [1.62, 4.268, 18.778], [8.81, 0.743, 16.597], [5.406, 6.007, 14.91], [7.463, 0.75, 22.392], [3.853, 7.707, 18.719], [7.463, 7.744, 22.391], [4.611, 9.494, 24.397], [3.464, 0.743, 23.971], [6.454, 2.431, 20.747], [6.05, 5.993, 22.875], [8.948, 3.143, 19.958], [3.465, 7.743, 23.975], [7.42, 9.498, 24.346], [9.707, 7.478, 15.986], [2.214, 4.246, 22.387], [0.908, 9.452, 20.71], [8.715, 7.744, 23.975], [9.864, 2.493, 24.396], [10.184, 0.744, 22.581], [1.076, 0.67, 18.799], [6.502, 7.718, 18.498], [4.611, 2.492, 24.4], [9.694, 4.97, 17.897], [1.474, 3.426, 13.997], [4.956, 9.422, 19.042], [7.421, 5.996, 24.348], [1.117, 2.692, 20.771], [8.797, 5.832, 20.34], [2.213, 7.744, 22.391], [0.801, 9.495, 22.871], [8.716, 0.744, 23.976], [3.468, 10.445, 17.923], [1.772, 6.274, 16.421], [6.68, 7.891, 15.01], [6.786, 9.842, 14.53], [4.705, 5.925, 16.803], [1.901, 0.407, 17.069], [8.936, 0.556, 18.741], [10.135, 9.568, 19.196], [3.308, 9.044, 14.023], [3.916, 4.161, 15.016], [7.637, 9.594, 16.441], [4.214, 7.183, 14.004], [4.215, 4.217, 18.747], [9.026, 8.047, 18.566], [8.023, 2.499, 17.095], [9.356, 3.981, 15.236], [-0.034, 9.877, 17.103], [2.928, 4.34, 16.968], [9.153, 3.024, 12.539], [8.251, 4.329, 16.982], [7.774, 0.917, 14.832], [7.368, 5.734, 16.018], [0.898, 7.817, 16.686], [10.195, 2.79, 14.171], [10.363, 1.387, 15.401], [2.302, 2.089, 16.567]]}, "run_times": ["melt and quench of 2 cells with the learned potential PET-MAD, 64 runs (170 atoms): 2,291 to 6,774 s each on 4 vCPUs (AMD EPYC, Intel Xeon).", "r²SCAN relaxation, 128 runs (170 atoms): 118 to 1,296 s each on 16 vCPUs (AMD EPYC, Intel Xeon).", "HSE06 single point, 4 runs (170 atoms): 442 to 1,157 s each on 16 vCPUs (AMD EPYC)."]}